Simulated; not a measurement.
{"formula": "MgRuIr2Ga4", "space_group": "R-3m", "property": "relaxed structure and formation energy", "method": {"name": "r²SCAN", "program": "our DFT code", "known_error": "On alloys and other crystals with few anions or none in our tests, it missed measured formation enthalpies by 0.05 eV per atom and volumes by 1.5% on average. Its competing phases and elements may have used any of our builds. Put on one zero, their energies agreed within 0.13 meV per atom in nine of ten, but about one magnetic run in fifty ended in another state."}, "notes": ["A learned potential took the relaxation's first steps, and DFT finished it. No distortion of lower symmetry was looked for, except any that an order of spins or orbitals brings, so the crystal may be unstable against one.", "The values with spin–orbit coupling rest on a further run, with no atom moved. All the others leave it out. In our tests on six compounds, our DFT code and VASP differed by 0.01 eV per atom on average in the coupling's effect on the formation energy.", "The hull is built from a list of measured and predicted phases of these elements, in the same method. Most of those were relaxed by a learned potential and then loosely by DFT, which in a few left the potential's cell as it was.", "In our tests the cohesive energies of 22 transition metals missed by 0.4 eV per atom on average, and a compound carries its elements' errors in proportion.", "The states at the Fermi level are averaged over about 0.1 eV.", "A label such as Ga1 counts that element's sites, in the structure's order.", "Our list of phases has no other structure of this formula, so none was compared."], "structure": {"cell": {"a": 4.296, "c": 21.36}, "sites": [["Mg", "3a", 0, 0, 0], ["Ru", "3b", 0, 0, 0.5], ["Ir", "6c", 0, 0, 0.2536], ["Ga", "6c", 0, 0, 0.1305], ["Ga", "6c", 0, 0, 0.3795]], "relaxed_in": "r²SCAN", "before_relaxation": {"source": "a calculated one from the Alexandria database", "space_group": "R-3m", "cell": {"a": 4.347, "c": 21.577}, "sites": [["Mg", "3a", 0, 0, 0], ["Ru", "3b", 0, 0, 0.5], ["Ir", "6c", 0, 0, 0.2539], ["Ga", "6c", 0, 0, 0.1305], ["Ga", "6c", 0, 0, 0.3796]]}}, "values": {"formation_energy_eV_per_atom": -0.4, "energy_above_hull_meV_per_atom": 105, "cohesive_energy_eV_per_atom": 4.6, "band_gap_eV": 0.0, "states_at_fermi_level_per_eV_per_atom": 0.26, "unenhanced_sommerfeld_coefficient_mJ_per_K2_per_mol_of_atoms": 0.62, "density_g_per_cm3": 11.51, "volume_Å3_per_atom": 14.23, "magnetic_order": "none", "formation_energy_with_spin_orbit_eV_per_atom": -0.387, "band_gap_with_spin_orbit_eV": 0.0, "states_at_fermi_level_with_spin_orbit_per_eV_per_atom": 0.28, "dimensions_of_bonding": 3, "is_polar": false, "nearest_neighbours_Å": {"Ru–Ga": 2.57, "Ir–Ga": 2.58, "Mg–Ga": 2.67}, "neighbours": {"Mg": "8 Ga (6 at 2.67 and 2 at 2.79 Å) and 6 Ir at 3.01 Å", "Ru": "8 Ga (2 at 2.57 and 6 at 2.60 Å) and 6 Ir at 3.10 Å", "Ir": "8 Ga at 2.58 to 2.71 Å, 3 Mg at 3.01 Å and 3 Ru at 3.10 Å", "Ga1": "3 Ru at 2.60 Å, 4 Ir (1 at 2.63 and 3 at 2.71 Å), 1 Mg at 2.79 Å and 6 Ga (3 at 2.92 and 3 at 3.06 Å)", "Ga2": "1 Ru at 2.57 Å, 4 Ir (3 at 2.58 and 1 at 2.69 Å), 3 Mg at 2.67 Å and 3 Ga at 3.06 Å"}, "lowest_mixture_of_other_formulas": [{"formula": "MgIrGa2", "space_group": "P2_1/c", "share_of_atoms": 0.5, "formation_energy_eV_per_atom": -0.549, "structure_is_by_analogy": true}, {"formula": "RuIrGa2", "space_group": "Fm-3m", "share_of_atoms": 0.5, "formation_energy_eV_per_atom": -0.46, "structure_is_from": "the Materials Project"}], "energy_above_that_mixture_meV_per_atom": 105}, "notes_on_the_results": {"notes": ["The formation energy is relative to hcp Mg, hcp Ru, fcc Ir and α-Ga.", "No lower state came from starting with parallel or opposed spins."]}, "run_times": {"relaxation_and_ground_state": ["The learned potential PET-MAD, first guess at the structure, which DFT may not use (8 atoms): 9 s on 4 vCPUs (Intel Xeon).", "Our DFT code, r²SCAN single point, 7 runs: from 9 s (8 atoms, 108 k-points, spin-polarised) to 34 s (16 atoms, 128 k-points, spin-polarised, light settings) on 4 vCPUs (Intel Xeon), summing to 2.0 min.", "Our DFT code, r²SCAN single point, 2 runs (16 atoms, 128 k-points, spin-polarised, light settings): 8 to 20 s each on 16 vCPUs.", "Our DFT code, r²SCAN relaxation, 2 runs (8 atoms): 7 s (864 k-points, 4 steps) and 9 s (392 k-points, 5 steps) on 16 vCPUs.", "Our DFT code, r²SCAN single point with band energies (8 atoms, 500 k-points, bands at 229 k-points): 12 s on 16 vCPUs (Intel Xeon).", "Our DFT code, r²SCAN single point with density of states (8 atoms, 196 k-points, 1,568-point k-mesh for the density of states): 22 s on 4 vCPUs (Intel Xeon).", "Our DFT code, r²SCAN+SOC single point with density of states (8 atoms, 196 k-points, 1,568-point k-mesh for the density of states): 28 s on 16 vCPUs (Intel Xeon).", "Together these used 33 vCPU-minutes."]}}